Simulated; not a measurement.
{"formula": "Hf3TiSb2", "space_group": "Immm", "property": "Bader charges", "method": {"name": "r²SCAN, with Bader's analysis of the density", "program": "our DFT code", "known_error": "In our tests on over 100 crystals, our DFT code's and VASP's mean charges of an element differed by 0.01 e in the median, and by about 0.3 e at most, in perchlorates, where our DFT code's match a calculation with all the electrons."}, "notes": ["Sites are numbered by element in the order of the structure's list, and are given only where an element's atoms differ by 0.05 e or more.", "A Bader charge is not an oxidation state: in a salt it's usually smaller, and in an alloy it also counts how the atoms share the space.", "Our own script averages the atoms' charges, and gives any maximum of the density on a bond between two like atoms of a non-metal or metalloid to those atoms.", "Electrons between the atoms, as in an electride, count as an atom's unless the density has a maximum there.", "The values leave out spin–orbit coupling."], "caution": "The crystal's structure or ground state is in some doubt; see the notes after the results.", "values": {"mean_charges_e": {"Hf": 0.99, "Ti": 0.77, "Sb": -1.87}, "charges_of_unlike_sites_e": {"Hf1": 0.66, "Hf2": 1.16}, "mean_basin_volumes_Å3": {"Hf": 17.8, "Ti": 13.1, "Sb": 29.9}}, "structure": {"cell": {"a": 3.912, "b": 4.217, "c": 15.302}, "sites": [["Hf", "2a", 0, 0, 0], ["Hf", "4j", 0.5, 0, 0.1735], ["Ti", "2c", 0.5, 0.5, 0], ["Sb", "4j", 0.5, 0, 0.3628]], "relaxed_in": "r²SCAN", "starting_structure": "a calculated one from the Alexandria database"}, "ground_state": {"method": "r²SCAN", "program": "our DFT code", "energy_above_hull_meV_per_atom": 4, "magnetic_order": "antiferromagnetic"}, "notes_on_the_results": {"notes": ["The remaining notes are on the crystal's structure and ground state.", "Only some starts reach its moments, and DFT often gives such a metal moments that the real one lacks, so this one's may not be real."]}, "run_times": {"this_property": ["Our DFT code, r²SCAN single point with Bader charges (12 atoms, 392 k-points, spin-polarised): 71 s on 16 vCPUs (AMD EPYC)."]}}